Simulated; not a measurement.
{"material": "amorphous Al₇₀B₂₅Zr₅ oxynitride with 23% N", "nominal_atomic_percent": {"Al": 29.56, "B": 10.56, "N": 13.29, "O": 44.48, "Zr": 2.11}, "how_its_cells_were_made": "The learned potential PET-MAD-S 1.6 cooled 6 melts of about 98 atoms (starting temperature 3200 to 4000 K) at 89 to 110 K/ps, with its pressure corrected to DFT's, to 45% of their starting temperature, and then to 300 K in a few ps. VASP, in r²SCAN+rVV10 without spin, then relaxed each glass's atoms and volume at 0 K. Springs kept the hot anions from pairing. So fast a quench leaves more disorder than a real glass has, and the composition may really crystallise or unmix.", "caution": "Some of these results are doubtful; see the notes after them.", "cell": "Number 1 of 6. One cell's values scatter about the glass's.", "atoms_in_the_cell": {"Al": 29, "B": 10, "N": 13, "O": 43, "Zr": 2}, "structure": {"method": "A learned potential's quench, last relaxed in r²SCAN+rVV10 by our DFT code.", "cubic_cell_side_angstrom": 10.388, "positions_angstrom": {"Al": [[8.17, 0.52, 6.12], [8.93, 9.23, 3.58], [4.51, 9.5, 8.62], [2.42, 5.29, 3.31], [8.33, 7.97, 6.48], [9.57, 5.8, 7.91], [1.75, 3.41, 5.78], [6.75, 5.16, 6.8], [4.11, 4.21, 5.72], [4.83, 4.22, 9.32], [2.06, 10.28, 0.05], [3.0, 1.76, 8.29], [1.37, 9.94, 3.27], [0.6, 7.23, 2.32], [5.74, 1.95, 7.5], [5.33, 9.76, 3.71], [7.16, 6.92, 3.65], [7.62, 9.89, 8.79], [5.84, 7.17, 8.42], [3.53, 7.92, 3.28], [9.45, 4.79, 4.65], [2.15, 5.11, 8.41], [0.07, 9.06, 7.72], [6.43, 4.25, 3.85], [9.92, 1.8, 4.59], [8.64, 3.25, 7.28], [7.38, 8.24, 0.7], [9.93, 4.18, 9.93], [7.46, 2.44, 9.85]], "B": [[4.87, 6.51, 4.67], [0.04, 4.67, 1.89], [5.46, 1.69, 5.14], [4.76, 9.57, 0.97], [2.97, 7.45, 7.91], [2.49, 4.6, 0.71], [9.99, 8.56, 10.27], [7.15, 10.13, 1.95], [7.25, 1.68, 3.53], [8.64, 2.73, 1.93]], "N": [[6.25, 9.66, 0.94], [8.67, 9.63, 7.3], [9.23, 4.0, 1.38], [8.77, 4.92, 6.49], [5.52, 5.29, 5.24], [6.81, 0.31, 3.22], [6.28, 2.48, 4.19], [5.45, 7.71, 4.06], [0.33, 5.42, 3.1], [3.84, 9.68, 10.29], [3.13, 4.7, 9.85], [4.18, 7.9, 7.75], [8.61, 2.35, 3.31]], "O": [[9.86, 7.41, 7.27], [4.5, 2.65, 8.61], [6.19, 8.98, 8.6], [6.37, 3.83, 10.14], [7.94, 1.95, 1.04], [5.43, 5.4, 8.12], [8.84, 5.58, 9.53], [1.92, 1.34, 9.52], [0.54, 9.23, 9.48], [1.17, 0.94, 4.38], [7.9, 5.31, 4.0], [4.55, 0.59, 4.72], [6.09, 4.93, 2.29], [8.41, 9.52, 1.91], [0.23, 3.47, 4.97], [0.48, 4.63, 8.41], [4.71, 2.57, 6.04], [9.15, 1.94, 6.29], [6.87, 3.38, 7.33], [6.48, 6.92, 10.15], [6.45, 0.93, 6.15], [2.07, 1.99, 6.74], [2.75, 4.51, 6.87], [3.49, 6.42, 4.42], [2.33, 7.03, 2.36], [1.44, 10.26, 1.63], [8.19, 8.0, 4.68], [6.89, 1.14, 8.82], [7.73, 7.07, 1.99], [8.97, 2.94, 9.03], [3.01, 4.45, 1.91], [4.0, 0.42, 7.55], [2.68, 9.18, 4.23], [9.13, 0.14, 4.69], [0.17, 8.59, 3.38], [8.64, 8.8, 9.9], [0.96, 4.65, 0.74], [7.07, 6.95, 7.11], [1.88, 6.86, 8.17], [10.3, 7.63, 0.78], [4.29, 9.3, 2.3], [2.83, 3.93, 4.49], [1.49, 9.49, 6.87]], "Zr": [[2.66, 0.2, 5.79], [7.31, 5.35, 0.81]]}}, "density": {"method": "The volume that VASP's r²SCAN+rVV10 gave after the learned potential's quench.", "known_error": "It was 4% from the measured density (root mean square) in 45 oxide glasses and dense films.", "g_per_cm3": 2.88}, "thermal_conductivity": {"method": "Calculated by the harmonic theory of Allen and Feldman, in r²SCAN+rVV10 without spin, by our plane-wave PAW DFT code. That relaxed the cell's atoms again at its volume, to 0.003 eV/Å, and found its force constants by perturbation theory, at 500 eV and Γ. They were interpolated to 4×4×4 wavevectors, with the long-ranged forces of the Born charges. A mode's diffusivity sums its couplings to the others by the heat flux, and we gave that sum's delta function a Gaussian's standard deviation of 1.7 meV, which is four spacings of the lower half of the modes. The modes have Bose–Einstein statistics, and the structure is frozen at every temperature. Anharmonicity, the long free paths of sound waves, any electrons' heat and a film's interfaces are left out.", "known_error": "It usually reads low, and it failed its check on films. For about 55 bulk oxide glasses at room temperature, it gave a median 0.8 of the measured value, and 0.65 to 1.1 for eight in ten. About a quarter of those were measured as diffusivities, which we multiplied by our own heat capacities. For 19 oxide and nitride films the median was 0.8 too, but that range was 0.5 to 1.6, and it predicted the changes between one laboratory's films no better than assuming none. In–Zn and In–Ga–Zn oxides read 0.45 to 0.75, and no oxide of Hf or Zr could be checked. Other temperatures are nearly unchecked, and the cold values can be much lower still, as Si₃N₄'s was at 100 K.", "at_300_k_w_per_m_k": 1.09, "along_x_y_and_z_at_300_k_w_per_m_k": [1.12, 1.05, 1.1], "by_temperature_w_per_m_k": {"100 K": 0.444, "150 K": 0.677, "200 K": 0.856, "250 K": 0.99, "300 K": 1.09, "400 K": 1.22, "500 K": 1.3, "600 K": 1.35}}, "dielectric_response": {"method": "Perturbation theory in r²SCAN+rVV10 by our DFT code, on a shifted 2×2×2 mesh, with the ions' part from the harmonic modes at Γ. One soft mode can dominate that part in a cell.", "known_error": "These weren't themselves checked against measurements. In 356 oxide cells both constants were a median 2% above those of a method in VASP, whose static constant erred by about 25% against measured oxides. That one was 1.6 to 1.8 times too high for five of nine films with much La or Zr, and only 0.4 to 0.6 of the four highest measured constants, those of Nb₂O₅, SrTa₂O₆, LaLuO₃ and a bismuth borate.", "electronic_dielectric_constant": 2.99, "static_dielectric_constant": 8.01, "mean_born_charges_e": {"Al": 2.73, "B": 2.04, "N": -2.1, "O": -1.89, "Zr": 4.58}}, "notes_on_the_results": {"caution": ["In this cell, as last relaxed in r²SCAN+rVV10 by our DFT code, boron has only two neighbours within 2 Å at 1 of 10 sites. The learned potential's fast quench often leaves such atoms, which a real glass needn't have. In r²SCAN+rVV10, cells with them typically have a harmonic mode at 1,800 to 2,100 cm⁻¹, which cells without them lack."]}, "run_times": ["r²SCAN+rVV10 relaxation, perturbation theory with a field and Allen–Feldman sums in our DFT code (97 atoms): 374 s on 16 vCPUs (AMD EPYC)."]}